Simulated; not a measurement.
{"formula": "C11H14BrNO3", "space_group": "P2_1", "property": "band gap", "method": {"name": "HSE06, without phonons or spin–orbit coupling, but for the values that name the coupling", "program": "dft", "known_error": "In our tests on crystals of molecules or rare-gas atoms, HSE06's gap was 2 to 4.6 eV narrower than our G₀W₀'s and 3.8 narrower than one measured band gap, though 0.3 above one edge of absorption."}, "notes": ["HSE06's band edges were sought on its k-mesh, at points where the ground state's bands lie at or near their edges, and where its own levels pointed to a narrower gap. So a place that symmetry doesn't fix is usually taken from those bands, and is only rough.", "Coordinates of k are in the reciprocal axes of the conventional cell."], "values": {"band_gap_eV": 5.73, "gap_type": "indirect", "valence_top_at": "zone-boundary point k = (0.5, 0, 0)", "conduction_bottom_at": "near k = (0.2, 0.37, −0.22)", "least_direct_gap_eV": 5.76, "least_direct_gap_at": "near k = (0.2, 0.37, −0.22)", "band_gap_with_spin_orbit_eV": 5.71}, "structure": {"cell": {"a": 9.877, "b": 5.746, "c": 11.306, "beta": 114.67}, "sites": [["C", "2a", 0.0332, 0, 0.1817], ["C", "2a", 0.0504, 0.7428, 0.214], ["C", "2a", 0.09, 0.0348, 0.6973], ["C", "2a", 0.1769, 0.06, 0.8442], ["C", "2a", 0.1788, 0.0848, 0.6184], ["C", "2a", 0.2017, 0.6518, 0.2339], ["C", "2a", 0.2553, 0.3215, 0.6504], ["C", "2a", 0.2908, 0.2507, 0.8776], ["C", "2a", 0.3287, 0.3648, 0.7939], ["C", "2a", 0.366, 0.337, 0.5867], ["C", "2a", 0.4318, 0.5659, 0.5997], ["H", "2a", 0.041, 0.8609, 0.6729], ["H", "2a", 0.048, 0.0316, 0.0927], ["H", "2a", 0.0768, 0.5602, 0.8317], ["H", "2a", 0.0732, 0.9261, 0.448], ["H", "2a", 0.1173, 0.098, 0.2611], ["H", "2a", 0.1694, 0.4548, 0.6048], ["H", "2a", 0.2102, 0.4656, 0.2539], ["H", "2a", 0.2205, 0.6826, 0.1468], ["H", "2a", 0.2304, 0.898, 0.892], ["H", "2a", 0.2653, 0.9496, 0.6437], ["H", "2a", 0.2871, 0.7431, 0.3157], ["H", "2a", 0.3076, 0.2973, 0.483], ["H", "2a", 0.4137, 0.499, 0.8289], ["H", "2a", 0.4544, 0.2072, 0.6284], ["O", "2a", 0.0263, 0.7028, 0.3305], ["O", "2a", 0.0615, 0.1077, 0.885], ["O", "2a", 0.0868, 0.0836, 0.4835], ["N", "2a", 0.4811, 0.7515, 0.6123], ["Br", "2a", 0.3811, 0.327, 0.0581]], "relaxed_in": "r²SCAN+rVV10", "starting_structure": "a measured one from the Crystallography Open Database"}, "ground_state": {"method": "r²SCAN+rVV10", "program": "dft", "energy_above_hull_meV_per_atom": 271, "band_gap_eV": 4.7, "magnetic_order": "none"}, "notes_on_the_results": {"notes": ["The gap with spin–orbit coupling is HSE06's, less the 0.02 eV that the coupling takes from the gap in r²SCAN on this structure.", "The remaining notes are on the crystal's structure and ground state.", "Its volume ends 6% smaller than in the measured structure from which it began. The calculation leaves out thermal and zero-point expansion."]}, "run_times": {"this_property": ["HSE06 single point with band energies (60 atoms, 12 k-points, bands at 10 k-points): 46 s on 16 vCPUs (AMD EPYC).", "r²SCAN single point, 2 runs (60 atoms): 5 s (16 k-points) and 24 s (80 k-points) on 16 vCPUs (AMD EPYC).", "r²SCAN single point with band energies, 2 runs (60 atoms, 16 k-points): 40 s (bands at 35 k-points) and 48 s (bands at 61 k-points) on 16 vCPUs (Intel Xeon).", "r²SCAN+SOC single point with band energies (60 atoms, 16 k-points, with a search for the band edges over many further k-points): 2.4 min on 16 vCPUs (Intel Xeon).", "Together these used 82 vCPU-minutes.", "Of these, the runs added for a study of the band edges with spin–orbit coupling (methods run: r²SCAN, r²SCAN+SOC) used 70 vCPU-minutes.", "A calculation may also rest on runs that weren't added for it."]}}